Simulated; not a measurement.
{"formula": "ZnSnVF6", "space_group": "P-31c", "property": "relaxed structure and formation energy", "method": {"name": "r²SCAN+U (U = 1 eV on V)", "program": "dft", "known_error": "On oxides and halides with a U in our tests, it missed measured formation enthalpies by 0.03 eV per atom and volumes by 1% on average. Its competing phases and elements may have used any of our builds. Put on one zero, their energies agreed within 0.13 meV per atom in nine of ten, but about one magnetic run in fifty ended in another state."}, "notes": ["The values with spin–orbit coupling rest on a further run, with no atom moved and the spins started along c. All the others leave it out.", "The hull is built from a list of measured and predicted phases of these elements, in the same method. Most of those were relaxed by a learned potential and then loosely by DFT, which in a few left the potential's cell as it was.", "The energies of the metals with a U, and of O₂, F₂ and Cl₂, each have a shift that is fitted to measured formation enthalpies.", "In our tests on fluorides of Cr and Co, the method favoured the metal's higher valence by about 0.2 eV per metal atom, which bears on the energy above the hull.", "Our list of phases has no other structure of this formula, so none was compared.", "In our tests on five chlorides and bromides, the gap in r²SCAN with a U was up to 1.5 eV too narrow. We have tested no fluoride, whose gap may be several eV too narrow.", "r²SCAN+U can choose the wrong magnetic order, or give one to a crystal that really has none."], "caution": "Some of these results are doubtful; see the notes after them.", "structure": {"cell": {"a": 5.416, "c": 10.153}, "sites": [["Zn", "2c", "1/3", "2/3", 0.25], ["Sn", "2b", 0, 0, 0], ["V", "2d", "2/3", "1/3", 0.25], ["F", "12i", 0.0072, 0.362, 0.1414]], "relaxed_in": "r²SCAN+U (U = 1 eV on V)", "before_relaxation": {"source": "a calculated one from the Alexandria database", "space_group": "P-31c", "cell": {"a": 5.522, "c": 10.226}, "sites": [["Zn", "2c", "1/3", "2/3", 0.25], ["Sn", "2b", 0, 0, 0], ["V", "2d", "2/3", "1/3", 0.25], ["F", "12i", 0.0069, 0.3602, 0.1408]]}}, "values": {"formation_energy_eV_per_atom": -2.614, "energy_above_hull_meV_per_atom": 77, "band_gap_eV": 1.76, "gap_is_direct": false, "least_direct_gap_eV": 1.83, "density_g_per_cm3": 4.49, "volume_Å3_per_atom": 14.33, "magnetic_order": "ferromagnetic", "kind_of_order_is_decided_in_this_method": false, "net_moment_μB_per_formula_unit": 3.0, "formation_energy_with_spin_orbit_eV_per_atom": -2.609, "band_gap_with_spin_orbit_eV": 1.73, "dimensions_of_bonding": 3, "is_polar": false, "nearest_neighbours_Å": {"Zn–F": 2.04, "V–F": 2.09, "Sn–F": 2.41}, "neighbours": {"Zn": "6 F at 2.04 Å [ZnF₆ octahedron, angles 83 to 93°]", "Sn": "6 F at 2.41 Å [SnF₆ octahedron]", "V": "6 F at 2.09 Å [VF₆ octahedron, angles 80 to 95°]", "F": "1 Zn at 2.04 Å, 1 V at 2.09 Å (Zn–F–V 99°) and 1 Sn at 2.41 Å"}, "shortest_distances_of_other_pairs_Å": {"Zn–V": 3.13}, "lowest_mixture_of_other_formulas": [{"formula": "VF3", "space_group": "R-3c", "share_of_atoms": 0.444, "formation_energy_eV_per_atom": -3.193, "structure_is_from": "the Materials Project"}, {"formula": "ZnF2", "space_group": "P4_2/mnm", "share_of_atoms": 0.333, "formation_energy_eV_per_atom": -2.605, "structure_is_from": "the Materials Project"}, {"formula": "SnF2", "space_group": "Pbcn", "share_of_atoms": 0.167, "formation_energy_eV_per_atom": -2.42, "structure_is_from": "our own calculations"}, {"formula": "Sn", "share_of_atoms": 0.056}], "energy_above_that_mixture_meV_per_atom": 77}, "notes_on_the_results": {"notes": ["A learned potential took the relaxation's first steps, and DFT finished it. Its relaxation looked for no distortion of lower symmetry, except any that an order of spins or orbitals brings. A separate calculation of its harmonic phonons, in the same method, gave an imaginary mode. That may mean that the crystal would distort at 0 K, but in a metal or a magnet it can also be only an error of that calculation. These values are for the structure as given.", "The lowest orders that were compared lie within 1 meV per magnetic atom of each other, so in this method the crystal would order only below about 10 K, if at all, unless other pairs of spins couple more strongly.", "Through its 6 F, Zn shares edges with 3 V, and corners with 6 Sn. Through its 6 F, Sn shares corners with 6 Zn and 6 V. Through its 6 F, V shares edges with 3 Zn, and corners with 6 Sn.", "The formation energy is relative to hcp Zn, grey Sn, V's fitted energy and F₂'s fitted energy.", "The SnF₂ in the mixture lies 4 meV per atom below a measured form, which is in space group C2/c (COD 1523455).", "The magnetic order is undecided, since the lowest states are too close to rank with confidence.", "The gap depends on the order: in r²SCAN+U and on the same k-points, another state, with opposed spins and no net moment, has a gap that is 0.11 eV wider.", "Occupations of the d shells' natural orbitals, out of 1 for each spin, with U = 1 eV on V: V, majority 1.00 × 2, 0.99, 0.11 × 2 and minority 0.10 × 2, 0.03 × 3.", "The band gap is indirect, from a point near k = (0.66, −0.33, 0.31) to Γ. Both edges of the gap belong to the majority spin. The least direct gap within one spin lies at Γ. Here k is in the reciprocal axes of the conventional cell."]}, "run_times": {"relaxation_and_ground_state": ["The learned potential PET-OMat, first guess at the structure, which DFT may not use (18 atoms): 12 s on 4 vCPUs (AMD EPYC).", "r²SCAN+U single point, 6 runs (18 atoms): from 8 s (48 k-points, light settings) to 16 s (100 k-points, spin-polarised, light settings) on 4 vCPUs (AMD EPYC), summing to 77 s.", "r²SCAN+U single point, 4 runs (36 atoms, spin-polarised, light settings): from 10 s (50 k-points) to 28 s (48 k-points) on 16 vCPUs (AMD EPYC), summing to 62 s.", "r²SCAN+U relaxation, 3 runs (18 atoms, spin-polarised): from 14 s (48 k-points, 8 steps) to 20 s (196 k-points, 2 steps) on 16 vCPUs (AMD EPYC), summing to 51 s.", "r²SCAN+U single point with band energies, 3 runs (18 atoms, 196 k-points, spin-polarised): from 14 s (bands at 15 k-points) to 15 s (bands at 37 k-points) on 16 vCPUs (AMD EPYC), summing to 43 s.", "r²SCAN+U single point with band energies (18 atoms, 32 k-points, bands at 13 k-points, spin-polarised): 16 s on 4 vCPUs (AMD EPYC).", "r²SCAN+U+SOC single point with band energies (18 atoms, 32 k-points, bands at 13 k-points): 59 s on 16 vCPUs (AMD EPYC).", "Together these used 64 vCPU-minutes."]}}